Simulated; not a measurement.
{"formula": "LaSc2O4", "space_group": "Fd-3m", "property": "band gap", "method": {"name": "HSE06, without phonons or spin–orbit coupling", "program": "dft", "known_error": "In our tests HSE06 closed several narrow gaps, of up to 0.3 eV, and an optical one of 0.75 eV. A zero can also be false where the real crystal has a lower symmetry."}, "notes": ["The calculation keeps the crystal's symmetry, so it could miss a gap that needs orbitals or charges to order, or atoms to pair."], "structure": {"origin_choice": 2, "cell": {"a": 9.286}, "sites": [["La", "8a", 0.125, 0.125, 0.125], ["Sc", "16d", 0.5, 0.5, 0.5], ["O", "32e", 0.2675, 0.2675, 0.2675]], "relaxed_in": "r²SCAN", "starting_structure": "a calculated one from the Alexandria database"}, "values": {"band_gap_eV": 0.0}, "ground_state": {"method": "r²SCAN", "program": "dft", "energy_above_hull_meV_per_atom": 140, "band_gap_eV": 0.0, "magnetic_order": "none"}, "notes_on_the_results": {"notes": ["The remaining notes are on the crystal's structure and ground state.", "Another structure of this formula, one from Alexandria in space group Cmcm, lies 69 meV per atom below the crystal."]}, "run_times": {"this_property": ["HSE06 single point with band energies (14 atoms, 4×4×4 k-mesh, bands at 1 k-point): 17 s on 16 vCPUs (AMD EPYC)."]}}